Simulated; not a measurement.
{"step": "CH3C(C)CH2* → CH3C(C)CH* + H*", "face": "Ru(10-11)", "about": "Part of a network of reactions for the thermal atomic layer deposition of Ru on itself. The slab was cut from the crystal at rev-vdW-DF2's lattice (a = 2.711, c = 4.276 Å), and is 6.5 Å thick, with its lowest 50% of atoms held. In rev-vdW-DF2 its surface energy is 10% above that of the lowest face that was tried, (0001). In rev-vdW-DF2's tests of this slab with Cl, CO and an adatom, a finer k-mesh than the energies' moved an energy of adsorption by up to 0.02 eV (1.0%), a wider cell (where the site was the same) by 0.008 eV (0.4%), and more held layers by 0.09 eV (4.8%), where the percentages are of those energies' mean size.", "method": "Plane-wave PAW DFT in our DFT code. rev-vdW-DF2 made the structures and vibrations, from starts that learned potentials proposed, and r²SCAN+rVV10, optB88-vdW and RPBE are single points on those structures. optB88-vdW is close kin to rev-vdW-DF2, so their agreement shows little, and RPBE has no dispersion, so it binds large fragments too weakly. A star marks what is adsorbed. Each fragment is alone in its cell on a clean face, where a film that grows is crowded and rough. Energies are electronic, with no zero-point energy unless they say so. The slab is Ru56, with its lowest 28 atoms held, in a cell of 0.93 nm² by 25 Å, with a dipole correction. Its k-mesh is 2×2 shifted for structures and 3×3 for energies, which are extrapolated from a Gaussian smearing of 0.2 eV. Each energy had a search for lower electronic states. rev-vdW-DF2's also tested for a magnet, and the other methods have spin only where it found one. Wavenumbers are with the slab held still, so by the reduced mass the stretch of a bond to one of its atoms is too low, by up to about half where that atom is much the lighter. Reactants and products are each at their lowest found, and apart, from runs that aren't among those timed here. Atoms count as bonded within 1.22 times the sum of their covalent radii plus 0.1 Å, and hollows of different stacking aren't told apart.", "search": "The learned potential PET-MAD began 18 scans and 40 guesses with the bonds half made, and refined the lowest, which it also tried at 24 other places. Another learned potential climbed from 32 copies of the lowest tops. DFT tried 4 of the lowest paths, and a lower one may exist. Moves between sites and conformers are taken to be faster than the step. One calculator jumped between all these structures, which is the likely cause of any warning on its trajectory's energy.", "known_errors": ["Against 15 barriers of small molecules on Ru, Rh, Ir and NiAl, derived from measurements (three are those of functionals that match molecular beams, one of them RPBE), the mean absolute error was 0.41 eV (46% of the mean size) in rev-vdW-DF2, 0.50 (55%) in r²SCAN+rVV10, 0.35 (39%) in optB88-vdW and 0.16 (18%) in RPBE. On average rev-vdW-DF2 put the 7 from the gas 0.56 eV (77%) too low, the 5 splittings on the surface 0.29 eV (31%) too low and the 3 recombinations 0.28 eV (22%) too high. In rev-vdW-DF2, 29 differences between them of over 0.2 eV (0.87 on average) were 58% off, and 86% had the right sign. So rev-vdW-DF2 missed our pass mark (0.2 eV and 25%, with differences under 50% off and 85% right in sign). RPBE met it. Trends between faces are barely tested. No measured case had a halogen, a precursor or a large ligand, or was on Mo or a silicide.", "A random 162 steps were searched again on PET-MAD alone, about three times as hard and from another seed. In rev-vdW-DF2 its top was over 0.1 eV lower (about 14% of a typical barrier) in 24, and that much higher in 11. Only 10 of the lower ones were converged saddles that lead to the products, and those were at most 0.5 eV lower.", "As a test of the program alone, VASP made r²SCAN+rVV10 single points on the same structures for 1099 steps of smaller fragments without spin. Its barriers differed from our DFT code's by a mean 0.004 eV (0.6% of their mean size), and by at most 0.03."], "outcome": "The top is a saddle that was converged on DFT's forces, with a negative curvature along its mode. DFT relaxations from its two sides gave the structures before and after it. Those could stop at 0.05 eV/Å, so either may be a shelf and no true minimum.", "top_above_the_reactants_eV": {"rev-vdW-DF2": 0.29, "r²SCAN+rVV10": 0.31, "optB88-vdW": 0.34, "RPBE": 0.3, "range": "0.05 eV, 16% of their mean size (0.05 eV without RPBE)"}, "reaction_energy_eV": {"rev-vdW-DF2": -0.47, "r²SCAN+rVV10": -0.53, "optB88-vdW": -0.37, "RPBE": -0.47, "range": "0.16 eV, 35% of their mean size (0.16 eV without RPBE)", "signs": "agree"}, "rates": {"about": "By transition-state theory, at kT/h over the highest in free energy of the top and the two sides, with no tunnelling, diffusion or count of equivalent paths. Where two fragments meet, a constant is per site, and is to be multiplied by both coverages. The adsorbate's atoms vibrate harmonically on a rigid slab, with imaginary modes and those under 50 cm⁻¹ raised to that, which understates the entropy of what is loosely bound.", "°C": [200, 300, 400], "forward": {"rev-vdW-DF2_zero_point_change_to_the_top_eV": -0.13, "rev-vdW-DF2_prefactor_over_the_top_at_300_°C_per_s": "1.1e+13", "log10_rate_constant_per_s": {"rev-vdW-DF2": [11.2, 11.6, 11.9], "r²SCAN+rVV10": [11.1, 11.5, 11.8], "optB88-vdW": [10.8, 11.2, 11.6], "RPBE": [11.2, 11.6, 11.9], "range": [0.4, 0.4, 0.3], "range_without_RPBE": [0.4, 0.4, 0.3]}}, "backward": {"rev-vdW-DF2_zero_point_change_to_the_top_eV": -0.02, "rev-vdW-DF2_prefactor_over_the_top_at_300_°C_per_s": "4.2e+12", "log10_rate_constant_per_s": {"rev-vdW-DF2": [4.6, 6.0, 7.0], "r²SCAN+rVV10": [3.8, 5.4, 6.5], "optB88-vdW": [5.2, 6.5, 7.5], "RPBE": [4.5, 6.0, 7.0], "range": [1.4, 1.1, 1.0], "range_without_RPBE": [1.4, 1.1, 1.0]}}}, "in_rev-vdW-DF2": {"apart": {"CH3C(C)CH2*": "C to 4 Ru; C to 1 Ru; C to 2 Ru", "CH3C(C)CH*": "C to 4 Ru; C to 2 Ru; C to 3 Ru", "H*": "H to 3 Ru"}, "along_the_path": {"before": {"eV_against_the_top_on_the_structures_mesh": -0.3, "parting_C3–H4_Å": 1.14, "bonded": "C to 4 Ru; C to 1 Ru; C to 2 Ru"}, "top": {"eV_against_the_top_on_the_structures_mesh": 0.0, "parting_C3–H4_Å": 1.56, "bonded": "C to 4 Ru; C to 1 Ru; C to 2 Ru; H to 1 Ru"}, "after": {"eV_against_the_top_on_the_structures_mesh": -0.58, "parting_C3–H4_Å": 2.78, "bonded": "C to 4 Ru; C to 1 Ru; C to 2 Ru; H to 2 Ru"}}, "at_the_top": {"bonds_to_the_slab_Å": {"C1–Ru(s)": [2.06, 2.12, 2.18, 2.29], "C2–Ru(s)": [2.25], "C3–Ru(s)": [2.09, 2.22], "H4–Ru(s)": [1.7]}, "own_bonds_Å": {"C1–C2": 1.44, "C2–C3": 1.45, "C3–H5": 1.1, "C2–C6": 1.51, "C6–H7": 1.1, "C6–H8": 1.1, "C6–H9": 1.1}, "bader_charge_e": -0.82, "bader_charges_e": {"C1": -0.58, "C2": -0.04, "C3": -0.3, "H4": -0.04, "H5": 0.05, "C6": 0.03, "H7": 0.01, "H8": 0.02, "H9": 0.02}, "work_function_eV": {"clean": 5.2, "with_it": 4.53}, "d_band_centre_of_the_bonded_atoms_when_clean_eV": -1.38, "largest_move_of_a_slab_atom_Å": 0.12, "wavenumbers_cm-1": "911i 102 142 164 217 271 336 356 399 538 570 621 838 872 967 998 1082 1226 1282 1350 1415 1420 1705 2923 2957 2984 3015", "structure_Å": "C1 0.00 0.00 0.87; C2 0.75 -0.73 1.87; C3 2.17 -0.87 1.65; H4 2.82 0.55 1.59; H5 2.70 -1.48 2.40; C6 0.09 -1.41 3.04; H7 -0.97 -1.62 2.84; H8 0.59 -2.36 3.29; H9 0.14 -0.75 3.92; Ru(s) 1.11 1.30 -0.28; Ru(s) 1.14 -1.50 -0.21; Ru(s) -1.51 1.25 0.07; Ru(s) -1.54 -1.47 0.02; Ru(s) 3.37 -0.10 0.12"}}, "run_times": ["a search for a fragment's poses with the learned potential PET-MAD (65 atoms): 327 s on 16 vCPUs (AMD EPYC).", "a search for a step's saddles with the learned potential PET-MAD (65 atoms): 284 s on 16 vCPUs (AMD EPYC).", "rev-vdW-DF2 search for a saddle and its ends in our DFT code, with the learned potential PET-MAD choosing the steps, 2 runs (65 atoms): 363 to 429 s each on 16 vCPUs (AMD EPYC).", "rev-vdW-DF2 relaxation of a slab in our DFT code (56 atoms): 27 s on 16 vCPUs (AMD EPYC).", "rev-vdW-DF2 single point on a slab in our DFT code, with a search for lower electronic states, 3 runs (56 to 65 atoms): 19 to 458 s each on 16 vCPUs (AMD EPYC, Intel Xeon).", "r²SCAN+rVV10 single point on a slab in our DFT code, with a search for lower electronic states, 2 runs (56 to 65 atoms): 107 to 411 s each on 16 vCPUs (AMD EPYC, Intel Xeon).", "optB88-vdW single point on a slab in our DFT code, with a search for lower electronic states, 2 runs (56 to 65 atoms): 68 to 132 s each on 16 vCPUs (Intel Xeon).", "RPBE single point on a slab in our DFT code, with a search for lower electronic states, 2 runs (56 to 65 atoms): 29 to 147 s each on 16 vCPUs (AMD EPYC, Intel Xeon).", "searches for saddles and their ends with a learned potential, and not DFT (65 atoms): 20 s on one shared H100.", "rev-vdW-DF2 force constants of an adsorbate by finite differences in our DFT code, 2 runs (65 atoms): 287 to 392 s each on 16 vCPUs (AMD EPYC)."]}